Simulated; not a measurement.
{"formula": "Mo2C", "space_group": "Pbcn", "property": "dilute substitutional solute", "of": {"solute": "Ru"}, "method": {"name": "r²SCAN supercell, relaxed in a fixed cell and corrected for its strain", "program": "dft", "known_error": "In pure non-magnetic metals, plain r²SCAN missed 22 measured heats of solution by 0.13 eV on average and up to 0.5, 32 changes of volume by 0.6 Å³ and up to 3.8, with transition metals' the worst, and 18 bindings with a vacancy by 0.07 eV and up to 0.2, and all three heats at saturation were 0.3 to 0.7 eV too high; no compound was checked."}, "notes": ["One atom of Ru took the place of one of Mo or C in a supercell of 48 atoms that repeats every 9.3 Å, and the atoms were relaxed in the fixed cell. Each of two unlike sites was calculated.", "No site between the atoms was calculated. Each relaxation kept its starting symmetry, so a lower form with less would have been missed. Zero-point motion and the entropy of vibrations are left out."], "values": {"replaces": "Mo", "heat_of_solution_from_its_element_eV": 0.74, "chemical_potential_of_the_replaced_atom_for_that_heat_from_its_element_eV": -0.08, "heat_of_solution_at_saturation_eV": 0.78, "change_of_volume_Å3_per_solute_atom": -1.4}, "structure": {"cell": {"a": 4.721, "b": 6.053, "c": 5.211}, "sites": [["Mo", "8d", 0.2456, 0.1223, 0.0797], ["C", "4c", 0, 0.3778, 0.25]], "relaxed_in": "r²SCAN", "starting_structure": "a calculated one from the Materials Project"}, "ground_state": {"method": "r²SCAN", "program": "dft", "energy_above_hull_meV_per_atom": 0, "magnetic_order": "none"}, "notes_on_the_results": {"notes": ["Its heat of solution on Mo is 0.74 eV, counted from hcp Ru (space group P6_3/mmc). That is for the growth of the host that favours the solute most, with a chemical potential, counted from the element at 0 K, of −0.08 eV for Mo, in equilibrium with solid MoC from the Materials Project. It would be 5.51 eV on C, in the growth that favours each. So those differences aren't site preferences. In a growth in which the host is poorest in Mo, the Ru prefers the site of Mo to that of C by 4.93 eV. In a growth in which the host is poorest in C, the Ru prefers the site of Mo to that of C by 4.69 eV. At saturation the heat on Mo is 0.78 eV, with chemical potentials, counted from the elements at 0 K, of −0.04 eV for Ru and −0.08 eV for Mo, in equilibrium with solid MoC from the Materials Project and solid MoRu₃ from the Materials Project. The higher that is, the less dissolves.", "Relaxing moves the nearest atoms: 3 C by 0.02 Å inwards on average. By the cell's stress and the host's bulk modulus, each atom of Ru would shrink the crystal by 1.4 Å³, or 11% of a mean atom's volume. The Ru has next to no moment."]}, "run_times": {"this_property": ["Choice of a supercell: 1 s on 16 vCPUs (Intel Xeon).", "r²SCAN single point (12 atoms, 1,024 k-points): 49 s on 4 vCPUs (Intel Xeon Platinum 8259CL).", "r²SCAN single point, 6 runs: from 7 s (12 atoms, 1,024 k-points) to 3.1 min (48 atoms, 256 k-points) on 16 vCPUs (AMD EPYC), summing to 8.2 min.", "r²SCAN relaxation in a fixed cell, 4 runs (48 atoms, 3×3×3 k-mesh): from 35 s to 57 s (both of those: 5 steps) on 16 vCPUs (AMD EPYC), summing to 3.1 min.", "Together these used 3.1 vCPU-hours.", "Its runs, timed or not, include those on the perfect crystal, but not any shared ones behind its elements' energies and its competing phases."]}}